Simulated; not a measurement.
{"formula": "Cs3VO(CO3)(O2)2", "space_group": "Cm", "property": "Pockels effect", "method": {"name": "r²SCAN perturbation theory for χ⁽²⁾, the Raman tensors, the Born charges and the vibrations at Γ, in a clamped cell at 0 K and at low optical frequency", "program": "The DFT code, with our own scripts for combining those by Veithen, Gonze and Ghosez's formula", "known_error": "In our tests on ten bulk crystals with gaps over 1.5 eV in r²SCAN, a main entry was typically 16% from the measured one and 0.6 to 1.3 times it, but three or four times off against films of AlN and GaN, and other entries were rougher."}, "notes": ["r is in Voigt's notation, with x along a, y along b and z normal to both. Symmetry gives the entries that aren't listed, and all change sign in the inverted crystal.", "Each largest value is over all polarisations of the light and directions of the field. The field's sense, which isn't given, is the one that makes r positive, and its parts' signs follow that.", "A field E changes the refractive index n by −n³rE/2.", "The electrons' and the ions' parts are given for the six largest entries only.", "The remaining notes are on the crystal's structure and ground state.", "In a chromate or an alkali metal's vanadate, the gap in r²SCAN can be too wide, as four were by 15 to 23% in our tests."], "structure": {"cell": {"a": 9.45, "b": 10.113, "c": 6.18, "beta": 123.3}, "sites": [["Cs", "2a", 0, 0, 0], ["Cs", "4b", 0.0321, 0.2808, 0.5468], ["V", "2a", 0.4038, 0, 0.9144], ["C", "2a", 0.7264, 0, 0.2418], ["O", "2a", 0.3001, 0, 0.6001], ["O", "2a", 0.634, 0, 0.3353], ["O", "2a", 0.6404, 0, 0.9857], ["O", "2a", 0.8855, 0, 0.3765], ["O", "4b", 0.2978, 0.127, -0.003], ["O", "4b", 0.4258, 0.1896, 0.9728]], "relaxed_in": "r²SCAN", "starting_structure": "a measured one from the Crystallography Open Database"}, "values": {"largest_r_pm_per_V": 6.47, "largest_n3r_pm_per_V": 28.3, "largest_n3r_over_the_permittivity_along_the_field_pm_per_V": 3.66, "of_the_largest_r": {"light_polarised": "at θ = 46° from z and φ = 0° from x", "field": "at θ = 57° from z and φ = 0° from x", "electrons_part_pm_per_V": 2.66, "ions_part_pm_per_V": 3.81, "clamped_permittivity_along_the_field": 7.81, "vibrations_that_give_most": [{"frequency_cm-1": 71, "part_pm_per_V": 1.96, "kinetic_energy": "70% on Cs and 23% on O"}, {"frequency_cm-1": 59, "part_pm_per_V": 0.94, "kinetic_energy": "89% on Cs"}, {"frequency_cm-1": 73, "part_pm_per_V": 0.57, "kinetic_energy": "62% on Cs and 26% on O"}]}, "of_the_largest_n3r_over_the_permittivity": {"light_polarised": "at θ = 45° from z and φ = 0° from x", "field": "at θ = 66° from z and φ = 0° from x", "refractive_index": 1.636, "r_pm_per_V": 6.38, "electrons_part_pm_per_V": 2.58, "ions_part_pm_per_V": 3.8, "clamped_permittivity_along_the_field": 7.62, "vibrations_that_give_most": [{"frequency_cm-1": 71, "part_pm_per_V": 2.04, "kinetic_energy": "70% on Cs and 23% on O"}, {"frequency_cm-1": 59, "part_pm_per_V": 0.93, "kinetic_energy": "89% on Cs"}]}, "r_pm_per_V": {"r51": -3.86, "r13": -2.94, "r33": -1.91, "r31": -1.74, "r62": 1.48, "r11": -1.36, "r42": -1.36, "r21": 1.22, "r23": -1.22, "r53": -1.1}, "electrons_parts_pm_per_V": {"r51": -1.33, "r13": -1.34, "r33": -0.16, "r31": -0.86, "r62": 0.69, "r11": -0.7}, "ions_parts_pm_per_V": {"r51": -2.53, "r13": -1.61, "r33": -1.75, "r31": -0.89, "r62": 0.78, "r11": -0.66}, "refractive_indices_for_light_polarised": {"at θ = 53° from z and φ = 180° from x": 1.625, "along b": 1.63, "at θ = 37° from z and φ = 0° from x": 1.636}}, "ground_state": {"method": "r²SCAN", "program": "dft", "energy_above_hull_meV_per_atom": 48, "magnetic_order": "none"}, "notes_on_the_results": {"notes": ["The electrons' response keeps r²SCAN's own gap, which is about 2.6 eV on its k-mesh, though a mesh can miss the band edges. The cell is clamped, as above its acoustic resonances, so the part that a piezoelectric strain adds is left out.", "The product n³r is largest for about the same light and field as r."]}, "run_times": {"this_property": ["r²SCAN DFPT Raman tensors and χ⁽²⁾ with their ground state (13 atoms, 4×4×4 k-mesh, further k-points of its own for the field's response): 99 s on 16 vCPUs (Intel Xeon).", "r²SCAN DFPT Γ-point phonons, permittivity and Born charges with their ground state (13 atoms, 75 k-points, further k-points of its own for the field's response): 40 s on 16 vCPUs (AMD EPYC).", "Together these used 37 vCPU-minutes."]}}